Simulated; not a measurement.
{"formula": "SbP2O7", "space_group": "P2_1/c", "property": "magnetic ground state among collinear orders", "method": {"name": "r²SCAN", "program": "dft", "known_error": "On insulators without a U in our tests, it told rightly whether a magnet has a net moment or is an antiferromagnet in 124 of 135, missed measured ordered moments by 0.4 μB on average, and gave an order to 9 of 22 that really have none. Its competing phases and elements may have used any of our builds. Put on one zero, their energies agreed within 0.13 meV per atom in nine of ten, but about one magnetic run in fifty ended in another state."}, "notes": ["The moments are spins alone, and a site's is that within a sphere whose radius is about 0.4 of its atom's shortest bond.", "A label such as O1 counts that element's sites, in the structure's order.", "The values leave out spin–orbit coupling.", "A crystal with this formula and space group has been made, but this one began from another, predicted structure, and needn't have the same arrangement of atoms."], "caution": "Some of these results are doubtful; see the notes after them.", "values": {"magnetic_order": "antiferromagnetic", "kind_of_order_is_decided_in_this_method": true, "net_moment_μB_per_formula_unit": 0.0, "site_moments_μB": {"Sb": [0.12, -0.12], "O1": [0.04, -0.04], "O2": [0.05, -0.05], "O3": [0.05, -0.05], "O4": [0.04, -0.04], "O5": [0.05, -0.05], "O7": [0.06, -0.06]}, "list_of_orders": [{"order": "the ground state's order", "energy_meV_per_magnetic_atom": -22}, {"order": "no moments", "energy_meV_per_magnetic_atom": 0}]}, "structure": {"cell": {"a": 7.23, "b": 8.466, "c": 9.836, "beta": 110.45}, "sites": [["Sb", "4e", 0.2303, 0.0042, 0.2474], ["P", "4e", 0.1798, 0.7029, 0.4436], ["P", "4e", 0.4095, 0.238, 0.5425], ["O", "4e", 0.0574, 0.58, 0.3368], ["O", "4e", 0.1333, 0.6271, 0.8909], ["O", "4e", 0.1716, 0.6888, 0.5956], ["O", "4e", 0.2848, 0.1455, 0.09], ["O", "4e", 0.2983, 0.199, 0.3829], ["O", "4e", 0.3987, 0.663, 0.4507], ["O", "4e", 0.4735, 0.0929, 0.6379]], "relaxed_in": "r²SCAN", "starting_structure": "a calculated one from the Materials Project"}, "ground_state": {"method": "r²SCAN", "program": "dft", "energy_above_hull_meV_per_atom": 73}, "notes_on_the_results": {"notes": ["By their coarse meshes of k-points, the list's energies can be several meV off.", "The crystal lies 73 meV per atom above another structure of this formula, one from the Materials Project in space group Pna2_1.", "Spins are parallel out to 5.13 Å, and opposed in all of the Sb–Sb pairs at 5.40 Å and in all at 5.74 Å. The spins form alternating (010) layers, 4.2 Å apart.", "This is the lowest state found from seven collinear starts. The list's distances and energies, per Sb, are from rougher runs with fewer k-points, on the structure relaxed from parallel spins. With the two compared states relaxed and with the full k-points, this state lies 26 meV per Sb below the state without moments. In the list, the state at 0 is a metal.", "In r²SCAN, a gap as narrow as this crystal's is often half the real one, or less.", "By the formula's charges, its Sb has a partly filled s shell, so in the real crystal those ions may split into two valences, and have no moments. In our tests the lowest forms of BaBiO₃, SrBiO₃ and BiO₂ had two Bi sites and no moments."]}}